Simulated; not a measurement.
{"formula": "Rb2Zn(N3)4", "space_group": "Pca2_1", "property": "point defect", "of": {"defect": "N vacancy", "site": ["N", "4a", 0.1338, 0.005, 0.7756]}, "method": {"name": "r²SCAN supercell at one k-point, searched from several starting structures in PBEsol, corrected for its size, and set against HSE06's band edges", "program": "VASP 6.6.1, with our DFT code for the band edges and the permittivity, and pydefect 0.10.1 for the correction", "known_error": "Seven anion vacancies' levels were 0.6 eV from measured ones on average; formation energies were 0.5 eV off for Schottky and Frenkel pairs, nearly all in halides, and a like calculation of neutral oxygen vacancies was 0.8 eV off."}, "notes": ["The remaining notes are on the crystal's structure and ground state.", "r²SCAN makes azides too stable beside N₂. So an azide can seem stable though the real one would release energy by giving off N₂.", "The gap in r²SCAN is typically 20 to 30% too narrow, by our tests."], "caution": "Some of these results are doubtful; see the notes after them.", "values": {"stable_charges": null, "transition_levels": null, "formation_energy_with_fermi_level_at_valence_band_top_eV": null, "formation_energy_with_fermi_level_in_mid_gap_eV": null}, "structure": {"cell": {"a": 20.618, "b": 6.642, "c": 7.277}, "sites": [["Rb", "4a", 0.014, 0.1788, 0], ["Rb", "4a", 0.1959, 0.1811, 0.2398], ["Zn", "4a", 0.1294, 0.5581, 0.7659], ["N", "4a", 0.0493, 0.4396, 0.6534], ["N", "4a", 0.0553, 0.2232, 0.3989], ["N", "4a", 0.0533, 0.3304, 0.524], ["N", "4a", 0.0933, 0.8186, 0.2004], ["N", "4a", 0.1047, 0.8574, 0.736], ["N", "4a", 0.1077, 0.6762, 0.1189], ["N", "4a", 0.1227, 0.5275, 0.0371], ["N", "4a", 0.1338, 0.005, 0.7756], ["N", "4a", 0.1596, 0.1547, 0.8148], ["N", "4a", 0.2062, 0.5287, 0.6043], ["N", "4a", 0.2272, 0.6831, 0.5436], ["N", "4a", 0.2514, 0.8291, 0.983]], "relaxed_in": "r²SCAN", "starting_structure": "a calculated one from the Materials Project"}, "ground_state": {"method": "r²SCAN", "program": "our DFT code", "energy_above_hull_meV_per_atom": 173, "magnetic_order": "none"}, "notes_on_the_results": {"notes": ["Charges from +3 to −1 were calculated, in a supercell of 120 atoms whose images lie 9.9 Å apart. There, at one mean-value k-point, away from Γ, VASP relaxed 16 defect structures with PBEsol, and then, with r²SCAN, the best at each charge that the defect held. A relaxation stops, often at its first step in the second functional, once it is predicted to gain under 4 meV more in the first or 8 meV in the second, and that gain is counted. One that runs out of steps may have up to 50 meV left. The size correction (after Kumagai and Oba) uses a static permittivity of 4.5 to 8.3 by axis. Of three sites it is on the one that is lowest at a charge of +1, by 0.40 and 0.40 eV in PBEsol. Its other charges were started only there, and on another site its levels may differ. Of the twelve sites that N has, only three were calculated.", "The band edges are HSE06's, by our DFT code, 5.3 eV apart. Aligned by the mean electrostatic potential, HSE06's valence-band top lies 0.51 eV below r²SCAN's, and its conduction-band bottom 0.43 eV above r²SCAN's, whose gap is 4.33 eV with the supercell's settings. Unless it is said below, a deep level stays put while those edges move, so its depth changes by that edge's shift.", "The defect's levels aren't settled, since at a charge of +1 a run didn't finish or didn't settle.", "The study goes on without counting those runs of the defect, so none of the numbers below is settled. As the Fermi level rises through the gap, the defect's charge goes from +1 to 0, then −1. (+1/0) lies 3.45 eV above the valence-band top and 1.82 eV below the conduction-band bottom. (0/−1) lies 4.59 eV above the valence-band top and 0.68 eV below the conduction-band bottom.", "At a charge of +1, its 2 nearest N (at first 1.17 Å away) move by 0.4 to 0.8 Å inwards, and two N have formed a bond of 1.11 Å. At a charge of 0, with one unpaired electron and 77% of the atoms' spin on two N, its 2 nearest N (at first 1.17 Å away) move by 0.3 to 0.9 Å inwards, and two N have formed a bond of 1.18 Å. At a charge of −1, its 2 nearest N (at first 1.17 Å away) move by 0.3 to 0.8 Å inwards, and two N have formed a bond of 1.20 Å.", "Formation energy, not settled: −0.61 eV with the Fermi level in mid-gap (−3.24 eV at the valence-band top and −0.47 eV at the conduction-band bottom), with a chemical potential, counted from the element at 0 K, of 0.00 eV for N. By these energies the crystal can't form from N₂ at 1000 K and 1 bar (−1.03 eV for N), so, of the growths that its competing phases allow, the one that needs the least of that gas is taken, whether or not it is the best. Where the energy is below zero, the defect would form until it had moved the Fermi level. These energies put the crystal 168 meV per atom above its competing phases of other formulas, so it is taken as level with them, which narrows the chemical potentials' range or fixes them.", "At a charge of 0 the defect can capture a hole from the valence-band top, which frees 3.45 eV. Its luminescence isn't settled, since its levels aren't, so these numbers are only for information. The atoms then move, by 9.4 amu^½ Å in mass-weighted distance, and give 1.67 eV to phonons, so the emission peaks at 1.78 eV. Of that relaxation, 0.24 eV is the correction for the cell's size, mostly for the ions' polarisation beyond it. The motion and its forces are only those within the cell. By the forces that set off that motion, the phonons' mean energy is 103 meV, and so the Huang–Rhys factor is 16. That makes the band 0.97 eV wide at half its height in the cold, and 0.99 eV at 300 K. The two states' parabolas cross 0.48 eV up, which is the classical barrier to capture without light. Any error in HSE06's gap passes into these energies.", "At a charge of +1 at least one starting structure didn't settle, or rearranged the whole cell, and is left out."]}, "run_times": {"this_property": ["Our DFT code, r²SCAN single point (60 atoms, 12 k-points): 26 s on 16 vCPUs (Intel Xeon).", "Our DFT code, HSE06 single point with band energies (60 atoms, 9 k-points, bands at 2 k-points): 4.8 min on 32 vCPUs (Intel Xeon).", "Our DFT code, r²SCAN single point with band energies (60 atoms, 18 k-points, bands at 4 k-points): 17 s on 16 vCPUs (Intel Xeon).", "Our DFT code, r²SCAN DFPT Γ-point phonons, permittivity and Born charges with their ground state (60 atoms, 12 k-points, further k-points of its own for the field's response): 6.8 min on 16 vCPUs (Intel Xeon).", "pydefect, finite-size charge corrections, 16 runs: 2 to 4 s each on 4 vCPUs, summing to 38 s.", "Its runs, timed or not, include those on the perfect crystal, and any on an element, but not those behind its hull of competing phases."]}}